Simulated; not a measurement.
{"formula": "BiTa2O6F", "space_group": "Imma", "property": "relaxed structure and formation energy", "method": {"name": "r²SCAN", "program": "dft", "known_error": "On oxides and halides in our tests, it missed measured formation enthalpies by 0.07 eV per atom and volumes by 1% on average. Its competing phases and elements may have used any of our builds. Put on one zero, their energies agreed within 0.13 meV per atom in nine of ten, but about one magnetic run in fifty ended in another state."}, "notes": ["The values with spin–orbit coupling rest on a further run, with no atom moved. All the others leave it out. In our tests on four compounds of Pb, formation energies lay 0.12 eV per atom below measured enthalpies on average without the coupling, and 0.03 below with it.", "The hull is built from a list of measured and predicted phases of these elements, in the same method. Most of those were relaxed by a learned potential and then loosely by DFT, which in a few left the potential's cell as it was.", "In our tests the cohesive energies of 22 transition metals missed by 0.4 eV per atom on average, and a compound carries its elements' errors in proportion.", "Without spin–orbit coupling, which lowers free atoms of Tl, Pb, Bi and Po, the cohesive energy is too high.", "A label such as Ta1 counts that element's sites, in the structure's order.", "Our list of phases has no other structure of this formula, so none was compared.", "The relaxed crystal is itself among the listed phases, one from the Materials Project.", "With spin–orbit coupling a gap in r²SCAN is usually too narrow, so it needn't be nearer the real one than the gap without."], "caution": "Some of these results are doubtful; see the notes after them.", "structure": {"cell": {"a": 7.305, "b": 7.511, "c": 10.423}, "sites": [["Bi", "4a", 0, 0, 0], ["Ta", "4b", 0, 0, 0.5], ["Ta", "4c", 0.25, 0.25, 0.25], ["O", "4e", 0, 0.25, 0.1774], ["O", "4e", 0, 0.25, 0.5526], ["O", "16j", 0.2025, 0.0641, 0.3793], ["F", "4e", 0, 0.25, 0.8848]], "relaxed_in": "r²SCAN", "before_relaxation": {"source": "a calculated one from the Materials Project", "space_group": "Imma", "cell": {"a": 7.363, "b": 7.57, "c": 10.511}, "sites": [["Bi", "4a", 0, 0, 0], ["Ta", "4b", 0, 0, 0.5], ["Ta", "4c", 0.25, 0.25, 0.25], ["O", "4e", 0, 0.25, 0.1756], ["O", "4e", 0, 0.25, 0.5527], ["O", "16j", 0.2026, 0.064, 0.3794], ["F", "4e", 0, 0.25, 0.8834]]}}, "values": {"formation_energy_eV_per_atom": -2.694, "energy_above_hull_meV_per_atom": 75, "cohesive_energy_eV_per_atom": 6.31, "band_gap_eV": 2.83, "gap_is_direct": false, "least_direct_gap_eV": 2.85, "density_g_per_cm3": 7.97, "volume_Å3_per_atom": 14.3, "magnetic_order": "none", "formation_energy_with_spin_orbit_eV_per_atom": -2.634, "band_gap_with_spin_orbit_eV": 2.35, "least_direct_gap_with_spin_orbit_eV": 2.37, "dimensions_of_bonding": 3, "is_polar": false, "nearest_neighbours_Å": {"Ta–O": 1.96, "Bi–F": 2.23}, "neighbours": {"Bi": "2 F at 2.23 Å (180° apart) and 6 O (4 at 2.56 and 2 at 2.64 Å)", "Ta1 and Ta2": "6 O at 1.96 to 2.00 Å [TaO₆ octahedron, angles 84 to 96°]", "O1": "2 Ta at 1.98 Å (135° apart) and 2 Bi at 2.64 Å", "O2": "2 Ta at 1.96 Å (147° apart)", "O3": "2 Ta at 1.97 and 2.00 Å (137° apart) and 1 Bi at 2.56 Å", "F": "2 Bi at 2.23 Å (115° apart)"}, "shortest_distances_of_other_pairs_Å": {"Bi–Ta": 3.65, "Ta–Ta": 3.65, "Bi–Bi": 3.76}, "lowest_mixture_of_other_formulas": [{"formula": "BiTaO4", "space_group": "Pnna", "share_of_atoms": 0.6, "formation_energy_eV_per_atom": -2.427, "structure_is_from": "the Materials Project"}, {"formula": "TaO2F", "space_group": "P3_121", "share_of_atoms": 0.4, "formation_energy_eV_per_atom": -3.283, "structure_is_from": "our own calculations"}], "energy_above_that_mixture_meV_per_atom": 75}, "notes_on_the_results": {"notes": ["A learned potential took the relaxation's first steps, and DFT finished it. Its relaxation looked for no distortion of lower symmetry, except any that an order of spins or orbitals brings. A separate calculation of its harmonic phonons, in the same method, gave an imaginary mode. That may mean that the crystal would distort at 0 K. These values are for the structure as given.", "Through its 6 O and 2 F, Bi shares edges with 2 Bi and 6 Ta. Through its 6 O, Ta1 shares edges with 2 Bi, and corners with 6 Ta (Ta–O–Ta 137 to 147°). Through its 6 O, Ta2 shares edges with 4 Bi, and corners with 6 Ta (Ta–O–Ta 135 to 137°).", "The formation energy is relative to rhombohedral Bi, bcc Ta, O₂ molecules and F₂ molecules.", "No moments survive from a start with parallel spins.", "The band gap is indirect, from a point near k = (0, 0.71, 0) to the zone-boundary point k = (0, 0, 1). At their nearest, the two edges' k-points lie 0.24 Å⁻¹ apart. The least direct gap lies at the zone-boundary point k = (0, 0, 1). Here k is in the reciprocal axes of the conventional cell.", "Without spin–orbit coupling, a wide gap in r²SCAN of an oxide of Bi is typically within about 10% of the measured edge of absorption."]}, "run_times": {"relaxation_and_ground_state": ["The learned potential PET-MAD, first guess at the structure, which DFT may not use (20 atoms): 12 s on 4 vCPUs (AMD EPYC).", "r²SCAN single point, 3 runs (20 atoms): from 6 s (3×3×3 k-mesh) to 18 s (5×5×5 k-mesh) on 4 vCPUs, summing to 38 s.", "r²SCAN relaxation (20 atoms, 45 k-points, 5 steps): 13 s on 4 vCPUs (AMD EPYC 9R45).", "r²SCAN single point with band energies, 2 runs (20 atoms, 45 k-points): 13 s (bands at 17 k-points) and 22 s (bands at 56 k-points) on 4 vCPUs (Intel Xeon 6975P-C).", "r²SCAN+SOC single point with band energies (20 atoms, 3×3×3 k-mesh, bands at 10 k-points): 29 s on 4 vCPUs (Intel Xeon 6975P-C).", "r²SCAN+SOC single point with band energies (20 atoms, 3×3×3 k-mesh, with a search for the band edges over many further k-points): 3 s on one H100 GPU.", "Together these used 8.5 vCPU-minutes and 3 s of an H100."]}}